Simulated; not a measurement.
{"formula": "LaPtCrO6", "space_group": "P-31c", "property": "infrared spectrum", "method": {"name": "r²SCAN, from the harmonic vibrations at Γ and the Born charges, with those charges from Berry phases, and with the electronic permittivity in HSE06", "program": "dft", "known_error": "In our tests of r²SCAN on 200 measured infrared and Raman lines of 41 crystals, half of the frequencies were within 1.6% and nine in ten within 7%, soft ones worst, but no intensity was compared with a measurement; none of those tests was on a magnet."}, "notes": ["In our tests HSE06's electronic permittivity was 5% below the measured one in MnO, and 7 to 25% below PBEsol+U's in four oxides.", "By symmetry, the optical modes are 3A1g + 8Eg, seen in Raman spectra alone; 5A2u + 9Eu, seen in infrared spectra alone; and 4A1u + 5A2g, seen in neither.", "Only a few kinds of bond are examined in naming a mode's motion, so it may also stretch others.", "The lines are at their harmonic, transverse frequencies. Stability away from Γ wasn't calculated. Intensities are areas, averaged over directions and for a mole of the formula as it's written. A relative one has the largest as 100, and is null where symmetry forbids the line. Brackets give the direction of the field that is absorbed. Only the main shares of the kinetic energy are given.", "The remaining notes are on the crystal's structure and ground state.", "The ground state's two gaps alone don't show whether spin–orbit coupling has inverted the bands.", "With spin–orbit coupling a gap in r²SCAN is usually too narrow, unless the bands are inverted, so it needn't be nearer the real one than the gap without.", "r²SCAN can choose the wrong magnetic order, or give one to a crystal that really has none."], "caution": "Some of these results are doubtful; see the notes after them.", "values": {"infrared_active_lines": 14, "strongest_line_cm-1": 488, "its_intensity_km_per_mol": 5079, "total_intensity_km_per_mol": 9779, "highest_polar_longitudinal_frequency_cm-1": 681, "lines": [{"frequency_cm-1": 69, "symmetry": "Eg", "relative_intensity": null, "raman_active": true, "kinetic_energy": "Pt 62%, O 26%"}, {"frequency_cm-1": 81, "symmetry": "Eu (⊥ c)", "relative_intensity": 3, "raman_active": false, "kinetic_energy": "La 94%"}, {"frequency_cm-1": 100, "symmetry": "A2u (∥ c)", "relative_intensity": 7, "raman_active": false, "kinetic_energy": "La 60%, O 22%, Pt 18%"}, {"frequency_cm-1": 103, "symmetry": "Eu (⊥ c)", "relative_intensity": 7, "raman_active": false, "kinetic_energy": "La 73%, Pt 17%"}, {"frequency_cm-1": 107, "symmetry": "A2g", "relative_intensity": null, "raman_active": false, "kinetic_energy": "Pt 65%, O 27%"}, {"frequency_cm-1": 171, "symmetry": "A1u", "relative_intensity": null, "raman_active": false, "kinetic_energy": "La 98%"}, {"frequency_cm-1": 194, "symmetry": "Eu (⊥ c)", "relative_intensity": 0, "raman_active": false, "kinetic_energy": "O 87%"}, {"frequency_cm-1": 202, "symmetry": "A2u (∥ c)", "relative_intensity": 1, "raman_active": false, "kinetic_energy": "O 51%, Pt 26%, Cr 22%"}, {"frequency_cm-1": 216, "symmetry": "A2g", "relative_intensity": null, "raman_active": false, "kinetic_energy": "Cr 44%, O 31%, Pt 25%"}, {"frequency_cm-1": 222, "symmetry": "Eg", "relative_intensity": null, "raman_active": true, "kinetic_energy": "O 82%"}, {"frequency_cm-1": 264, "symmetry": "A2u (∥ c)", "relative_intensity": 4, "raman_active": false, "kinetic_energy": "O 48%, Cr 40%"}, {"frequency_cm-1": 292, "symmetry": "Eu (⊥ c)", "relative_intensity": 0, "raman_active": false, "kinetic_energy": "O 74%"}, {"frequency_cm-1": 293, "symmetry": "A2g", "relative_intensity": null, "raman_active": false, "kinetic_energy": "O 71%, Cr 29%"}, {"frequency_cm-1": 312, "symmetry": "A1u", "relative_intensity": null, "raman_active": false, "kinetic_energy": "O 99%"}, {"frequency_cm-1": 317, "symmetry": "Eg", "relative_intensity": null, "raman_active": true, "kinetic_energy": "O 63%, Pt 18%, Cr 18%"}, {"frequency_cm-1": 334, "symmetry": "Eu (⊥ c)", "relative_intensity": 12, "raman_active": false, "kinetic_energy": "O 49%, Cr 49%"}, {"frequency_cm-1": 340, "symmetry": "Eg", "relative_intensity": null, "raman_active": true, "kinetic_energy": "O 62%, Cr 38%"}, {"frequency_cm-1": 342, "symmetry": "A1g", "relative_intensity": null, "raman_active": true, "kinetic_energy": "O 100%"}, {"frequency_cm-1": 400, "symmetry": "Eu (⊥ c)", "relative_intensity": 20, "raman_active": false, "kinetic_energy": "O 84%"}, {"frequency_cm-1": 432, "symmetry": "Eg", "relative_intensity": null, "raman_active": true, "kinetic_energy": "O 93%", "motion": "stretches Cr–O"}, {"frequency_cm-1": 461, "symmetry": "A2u (∥ c)", "relative_intensity": 25, "raman_active": false, "kinetic_energy": "O 73%, Cr 24%", "motion": "stretches Cr–O"}, {"frequency_cm-1": 488, "symmetry": "Eu (⊥ c)", "relative_intensity": 100, "raman_active": false, "kinetic_energy": "O 83%, Cr 16%", "motion": "stretches Cr–O"}, {"frequency_cm-1": 510, "symmetry": "Eg", "relative_intensity": null, "raman_active": true, "kinetic_energy": "O 82%, Cr 17%", "motion": "stretches Cr–O"}, {"frequency_cm-1": 521, "symmetry": "A2g", "relative_intensity": null, "raman_active": false, "kinetic_energy": "O 91%", "motion": "stretches Cr–O"}, {"frequency_cm-1": 554, "symmetry": "Eu (⊥ c)", "relative_intensity": 0, "raman_active": false, "kinetic_energy": "O 95%", "motion": "stretches Pt–O"}, {"frequency_cm-1": 564, "symmetry": "Eg", "relative_intensity": null, "raman_active": true, "kinetic_energy": "O 95%", "motion": "stretches Pt–O"}, {"frequency_cm-1": 575, "symmetry": "A1g", "relative_intensity": null, "raman_active": true, "kinetic_energy": "O 100%", "motion": "stretches Cr–O and Pt–O"}, {"frequency_cm-1": 576, "symmetry": "A1u", "relative_intensity": null, "raman_active": false, "kinetic_energy": "O 100%", "motion": "stretches Cr–O and Pt–O"}, {"frequency_cm-1": 578, "symmetry": "A2u (∥ c)", "relative_intensity": 12, "raman_active": false, "kinetic_energy": "O 86%", "motion": "stretches Pt–O"}, {"frequency_cm-1": 593, "symmetry": "Eu (⊥ c)", "relative_intensity": 0, "raman_active": false, "kinetic_energy": "O 97%", "motion": "stretches Pt–O"}, {"frequency_cm-1": 598, "symmetry": "Eg", "relative_intensity": null, "raman_active": true, "kinetic_energy": "O 97%", "motion": "stretches Pt–O"}, {"frequency_cm-1": 648, "symmetry": "A1u", "relative_intensity": null, "raman_active": false, "kinetic_energy": "O 99%", "motion": "stretches Pt–O"}, {"frequency_cm-1": 675, "symmetry": "A1g", "relative_intensity": null, "raman_active": true, "kinetic_energy": "O 100%"}, {"frequency_cm-1": 676, "symmetry": "A2g", "relative_intensity": null, "raman_active": false, "kinetic_energy": "O 81%", "motion": "stretches Pt–O"}]}, "structure": {"cell": {"a": 5.136, "c": 10.213}, "sites": [["La", "2b", 0, 0, 0], ["Pt", "2c", "1/3", "2/3", 0.25], ["Cr", "2d", "2/3", "1/3", 0.25], ["O", "12i", 0.0152, 0.3847, 0.6461]], "relaxed_in": "r²SCAN", "starting_structure": "a calculated one from the Open Quantum Materials Database"}, "ground_state": {"method": "r²SCAN", "program": "dft", "energy_above_hull_meV_per_atom": 104, "magnetic_order": "antiferromagnetic", "kind_of_order_is_decided_in_this_method": false}, "notes_on_the_results": {"notes": ["The Born charges, as means over directions and each element's atoms, are 4.94 for La, 2.19 for Pt, 5.59 for Cr and −2.12 for O. A line's dipole needn't follow from the mean Born charges, since their principal values run from 4.30 to 6.23 for La, from 1.69 to 2.44 for Pt, from 3.91 to 6.43 for Cr and from −3.75 to −0.72 for O.", "Spin–orbit coupling more than halves the gap in r²SCAN, so these values, which leave it out, may be far off.", "The remaining notes are on the crystal's structure and ground state.", "The magnetic order is undecided, since the lowest states are too close to rank with confidence.", "The gap depends on the order: in r²SCAN and on the same k-points, another state, with a net moment of 1.0 μB per formula unit, has a gap that is 0.22 eV narrower.", "Without a U, the gap in r²SCAN of a compound with moments on an open d shell can be several times too narrow."]}, "run_times": {"this_property": ["r²SCAN finite-difference Γ-point phonons with their ground state (18 atoms, 256 k-points, spin-polarised): 22 min on 16 vCPUs (Intel Xeon).", "r²SCAN single point with Berry-phase polarisation, 10 runs (18 atoms, 256 k-points, spin-polarised): 21 s to 2.7 min each on 16 vCPUs, summing to 15 min.", "HSE06 single point (18 atoms, 48 k-points, spin-polarised): 52 s on 16 vCPUs (AMD EPYC).", "HSE06 DFPT permittivity and Born charges with their ground state (18 atoms, 48 k-points, further k-points of its own for the field's response, spin-polarised): 11 min on 32 vCPUs (Intel Xeon).", "Together these used 16 vCPU-hours."]}}